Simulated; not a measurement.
{"formula": "K2ZnSnF6", "space_group": "R-3", "property": "refractive index and optical absorption", "method": {"name": "r²SCAN by independent particles, moved to HSE06's gap, without excitons, local fields, phonons or spin–orbit coupling", "program": "dft", "known_error": "In our tests on 54 crystals with direct gaps over 1.2 eV, it missed the refractive index measured below the gap by 3% on average, while Abbe numbers were about a quarter too high, and absorption near the edge was often only half the measured."}, "notes": ["The onsets rest on HSE06's gap, which is too narrow in such halides, and leave out excitons, which lower a real edge and so take back part of that error. In our tests on five, that gap lay from 1.5 eV under the measured edge of absorption to 0.3 above it.", "Coordinates of k are in the reciprocal axes of the conventional cell.", "The remaining notes are on the crystal's structure and ground state.", "The gap of a halide in r²SCAN is typically 25 to 35% too narrow, by our tests."], "values": {"refractive_index_at_long_wavelengths": 1.63, "electronic_permittivity": 2.67, "refractive_index_at_589_nm": 1.67, "refractive_index_at_589_nm_by_polarisation": {"across c": 1.66, "along c": 1.67}, "birefringence_at_long_wavelengths": 0.001, "birefringence_at_589_nm": 0.007, "abbe_number": 25, "onset_of_direct_absorption_at_1_per_μm_eV": 4.91, "onset_above_band_gap_eV": 0.54, "onset_of_direct_absorption_at_10_per_μm_eV": 4.91, "direct_absorption_at_589_nm_per_μm": 0, "efficiency_of_an_ideal_solar_cell_0.5_μm_thick_by_direct_absorption_percent": 0.0}, "structure": {"cell": {"a": 6.179, "c": 14.51}, "sites": [["K", "6c", 0, 0, 0.2433], ["Zn", "3a", 0, 0, 0], ["Sn", "3b", 0, 0, 0.5], ["F", "18f", 0.0314, 0.4474, 0.747]], "relaxed_in": "r²SCAN", "starting_structure": "a calculated one from the Alexandria database"}, "ground_state": {"method": "r²SCAN", "program": "dft", "energy_above_hull_meV_per_atom": 99, "magnetic_order": "none"}, "notes_on_the_results": {"notes": ["Every transition is moved up by 0.83 eV, which makes the least direct gap 4.91 eV, as in HSE06. The band gap in HSE06 is 4.37 eV, and without phonons nothing is absorbed between the two.", "The transition across r²SCAN's least direct gap, at a point near k = (0.14, −0.05, 1.48), is allowed: its Kane energy 2|p|²/m is 2.03 eV, as a mean over polarisations (0.00 across c and 6.1 along c).", "Some polarisation reaches 1 per μm at 4.91 eV, and at 5.06 eV all of them do, a spread of 0.15 eV. By axis, it is first reached at 5.06 eV across c and 4.91 eV along c.", "Up to 12 eV, the mean ε₂, smoothed by 0.1 eV, has peaks of 4.3 at 5.3 eV, 2.6 at 6.1 eV, 2.6 at 8.5 eV and 1.3 at 11.3 eV."]}, "run_times": {"this_property": ["HSE06 single point with band energies (10 atoms, 3×3×3 k-mesh, bands at 4 k-points): 12 s on 16 vCPUs (Intel Xeon).", "r²SCAN single point with independent-particle optics (10 atoms, 5×5×5 k-mesh, 77 bands, k·p interpolation between the k-points): 26 s on 4 vCPUs (Intel Xeon).", "r²SCAN single point with independent-particle optics (10 atoms, 5×5×5 k-mesh, 1 k-point for the optics, 19 empty bands): 11 s on 4 vCPUs (Intel Xeon).", "Together these used 5.7 vCPU-minutes."]}}